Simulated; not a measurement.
{"formula": "LaScGe2O7", "space_group": "C2", "property": "Seebeck coefficient against doping and temperature", "of": {"carriers": "electrons"}, "method": {"name": "Boltzmann equation at a constant relaxation time, on HSE06's bands with spin–orbit coupling, as our own script fitted them to its levels and r²SCAN's", "program": "The DFT code and BoltzTraP2 26.3.1", "known_error": "In our only tests with gaps over 1 eV in r²SCAN, on three oxides and TiCoSb, whose gaps reach 2.2 eV, it fell short of all 14 measured coefficients, typically by a third."}, "notes": ["BoltzTraP2 interpolated the bands from 258 k-points that symmetry leaves distinct, and misses further points near the edges by about 1 meV.", "Each mass is that of one parabolic band with as many electrons and the same conductivity or Seebeck coefficient.", "The values without an axis are for grains of all orientations side by side. In so low a symmetry the axes are the conductivity's principal ones, which are found anew at each doping and temperature.", "While one sign of carrier conducts, the coefficient depends on how the relaxation time changes with energy, and not on its length. The second set of values has scattering in proportion to the density of states, which in doped crystals missed measurements by more, nearly always falling short, and sometimes had the wrong sign.", "The highest power factor is sought among the dopings of 10¹⁷ to 10²¹ per cm³ that give the coefficient the carriers' own sign, and leave the Fermi level within 0.5 eV of the gap.", "Doping only moves the Fermi level in the static crystal's bands, which is crude at 10²¹ per cm³. Phonon drag and polarons are left out, and whether the crystal can be so doped or so heated isn't calculated.", "The remaining notes are on the crystal's structure and ground state.", "The gap in r²SCAN is typically 20 to 30% too narrow, by our tests."], "caution": "Some of these results are doubtful; see the notes after them.", "values": {"net_doping_per_cm3": [1e+18, 1e+19, 1e+20, 1e+21], "seebeck_coefficient_microvolt_per_K": {"300 K": [-397, -207, -67, null], "600 K": [-489, -294, -121, null], "900 K": [-544, -347, -164, null]}, "seebeck_coefficient_with_scattering_by_density_of_states_microvolt_per_K": {"300 K": [-347, -163, -41, null], "600 K": [-437, -244, -81, null], "900 K": [-489, -293, -115, null]}, "seebeck_coefficient_by_axis_microvolt_per_K": {"best conducting": {"300 K": [-398, -208, -67, null], "600 K": [-490, -295, -122, null], "900 K": [-546, -349, -167, null]}, "second": {"300 K": [-398, -208, -67, null], "600 K": [-489, -294, -122, null], "900 K": [-543, -347, -164, null]}, "third": {"300 K": [-396, -206, -66, null], "600 K": [-488, -292, -120, null], "900 K": [-541, -344, -161, null]}}, "conductivity_over_relaxation_time_1e18_per_ohm_m_s": {"300 K": [0.058, 0.57, 5.4, null], "600 K": [0.055, 0.55, 5.2, null], "900 K": [0.052, 0.52, 5.0, null]}, "conductivity_over_relaxation_time_by_axis_1e18_per_ohm_m_s": {"best conducting": {"300 K": [0.066, 0.65, 6.2, null], "600 K": [0.063, 0.63, 6.0, null], "900 K": [0.06, 0.6, 5.8, null]}, "second": {"300 K": [0.054, 0.54, 5.0, null], "600 K": [0.052, 0.51, 4.9, null], "900 K": [0.049, 0.49, 4.7, null]}, "third": {"300 K": [0.054, 0.53, 4.9, null], "600 K": [0.051, 0.5, 4.7, null], "900 K": [0.048, 0.47, 4.5, null]}}, "fermi_level_above_the_conduction_band_bottom_eV": {"300 K": [-0.05, 0.02, 0.15, null], "600 K": [-0.17, -0.04, 0.14, null], "900 K": [-0.3, -0.11, 0.11, null]}, "conductivity_mass_in_electron_masses": {"300 K": [0.49, 0.49, 0.53, null], "600 K": [0.51, 0.51, 0.54, null], "900 K": [0.54, 0.54, 0.57, null]}, "seebeck_mass_in_electron_masses": {"300 K": [0.47, 0.47, 0.49, null], "600 K": [0.48, 0.48, 0.49, null], "900 K": [0.49, 0.49, 0.5, null]}, "highest_power_factor_over_relaxation_time_1e10_W_per_m_K2_s": {"300 K": 2.8, "600 K": 7.7, "900 K": 14}, "doping_at_that_power_factor_per_cm3": {"300 K": 3e+19, "600 K": 8e+19, "900 K": 1e+20}, "seebeck_coefficient_at_that_power_factor_microvolt_per_K": {"300 K": -129, "600 K": -136, "900 K": -138}, "gap_of_these_bands_eV": 5.77}, "structure": {"cell": {"a": 7.082, "b": 8.912, "c": 4.857, "beta": 100.08}, "sites": [["La", "2a", 0, 0, 0], ["Sc", "2a", 0, 0.5963, 0], ["Ge", "4c", 0.2228, 0.2788, 0.4229], ["O", "2b", 0, 0.2075, 0.5], ["O", "4c", 0.115, 0.7853, 0.2654], ["O", "4c", 0.1969, 0.4443, 0.228], ["O", "4c", 0.2242, 0.6298, 0.7859]], "relaxed_in": "r²SCAN", "starting_structure": "a calculated one from the Alexandria database"}, "ground_state": {"method": "r²SCAN", "program": "dft", "energy_above_hull_meV_per_atom": 10, "magnetic_order": "none"}, "notes_on_the_results": {"notes": ["The bands are r²SCAN's, corrected by a fit to HSE06's own levels at 56 k-points. Near the edges the fit misses a point that is left out of it by about 3 meV, on average.", "The bands have a gap of 5.77 eV, against a gap of 4.66 eV in r²SCAN with spin–orbit coupling. HSE06 places f bands only roughly, so these results would be unreliable if the narrow f bands of La lay near a band edge, which this calculation doesn't tell.", "Within 0.3 eV of their bottom, the conduction bands have minima at Γ (one valley).", "A null Seebeck coefficient at one doping is where the Fermi level would lie over 0.5 eV beyond the gap, which wasn't calculated."]}, "run_times": {"this_property": ["r²SCAN+SOC single point with band energies, 6 runs (11 atoms, 75 k-points): from 13 s (bands at 7 k-points) to 26 s (bands at 89 k-points) on 16 vCPUs (AMD EPYC), summing to 1.9 min.", "Gaussian-process model of a hybrid's correction to the bands, 3 runs: 2 to 3 s each on 4 vCPUs (AMD EPYC), summing to 7 s.", "HSE06+SOC single point with band energies, 2 runs (11 atoms, 24 k-points, light settings): 88 s (bands at 20 k-points) and 1.7 min (bands at 25 k-points) on 16 vCPUs (AMD EPYC).", "BoltzTraP2, band interpolation and Boltzmann transport (11 atoms, 20 bands, 258 irreducible k-points): 8 s on 4 vCPUs (AMD EPYC).", "BoltzTraP2, band interpolation and search for valleys (11 atoms, 20 bands, 258 irreducible k-points): 6 s on 4 vCPUs (AMD EPYC).", "Together these used 82 vCPU-minutes."]}}